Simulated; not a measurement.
{"formula": "RuSbAs", "space_group": "Pmn2_1", "property": "elastic stiffness", "method": {"name": "r²SCAN, from the stresses under strains of about 1% with the atoms relaxed, at 0 K", "program": "dft", "known_error": "In our tests of r²SCAN on semiconductors and insulators without moments, the bulk modulus was typically 6% from the measured one (167 crystals), and the shear modulus 4%, mostly too high (57). The strained cells have tetrahedra with Blöchl's correction."}, "notes": ["The constants are the independent ones, in Voigt's notation, with x along a and y in the plane of a and b.", "The first three moduli are a polycrystal's, as Hill's means of Reuss's and Voigt's bounds, and they give the sound speeds and the Debye temperature. The hydrostatic bulk modulus is a single crystal's, in the limit of zero pressure. The minimum conductivity is Cahill's estimate of what vibrations alone would carry in the same solid fully disordered, at high temperature, and isn't the crystal's.", "An elastically stable crystal can still have unstable vibrations.", "The values leave out spin–orbit coupling."], "caution": "The crystal's structure or ground state is in some doubt; see the notes after the results.", "structure": {"cell": {"a": 3.114, "b": 6.466, "c": 5.705}, "sites": [["Ru", "2a", 0, 0.2333, 0], ["Sb", "2a", 0, 0.616, 0.1622], ["As", "2a", 0, 0.8903, 0.8082]], "relaxed_in": "r²SCAN", "starting_structure": "a calculated one from the Open Quantum Materials Database"}, "values": {"bulk_modulus_GPa": 142, "shear_modulus_GPa": 99.9, "young_modulus_GPa": 243, "poisson_ratio": 0.21, "elastically_stable": true, "elastic_constants_GPa": {"C11": 234, "C12": 38.7, "C13": 90.6, "C22": 331, "C23": 94.9, "C33": 281, "C44": 132, "C55": 119, "C66": 63.3}, "density_g_per_cm3": 8.61, "hydrostatic_bulk_modulus_GPa": 140, "bulk_modulus_bounds_GPa": [140, 144], "shear_modulus_bounds_GPa": [95.5, 104], "universal_anisotropy_index": 0.49, "bulk_over_shear_modulus": 1.42, "young_moduli_along_x_y_z_GPa": [205, 299, 226], "linear_compressibilities_along_x_y_z_per_TPa": [3.22, 2.13, 1.8], "longitudinal_sound_speed_km_per_s": 5.65, "transverse_sound_speed_km_per_s": 3.41, "mean_sound_speed_km_per_s": 3.77, "debye_temperature_K": 419, "minimum_lattice_thermal_conductivity_W_per_m_K": 0.97}, "measured": ["Measured on RuAsSb (loellingite, Pnnm): density 8.45 g/cm³ (298 K)."], "ground_state": {"method": "r²SCAN", "program": "dft", "energy_above_hull_meV_per_atom": 27, "magnetic_order": "none"}, "notes_on_the_results": {"notes": ["The remaining notes are on the crystal's structure and ground state.", "In r²SCAN, a gap as narrow as this crystal's is often half the real one, or less."]}, "run_times": {"this_property": ["r²SCAN relaxation in a fixed cell for the elastic constants, 6 runs (6 atoms, 2,904 k-points): from 30 s to 2.2 min (both of those: 5 steps) on 16 vCPUs, summing to 6.7 min."]}}